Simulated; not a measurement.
{"formula": "K2Hg3Sn2S8", "space_group": "Aea2", "property": "the gap, split-off energies, and Rashba and valley splittings of an insulator", "method": {"name": "a study of the band edges with spin–orbit coupling, starting from the crystal as relaxed in r²SCAN+rVV10", "program": "dft", "settings": {"functional": "r2SCAN"}, "run_in": "r²SCAN with spin–orbit coupling", "as_run": ["The DFT code calculated the crystal again in r²SCAN with spin–orbit coupling, self-consistently and with no atom moved."], "in_general": "The DFT code finds the band edges self-consistently with spin–orbit coupling, on the ground state's structure. A Rashba or other linear coefficient is half the slope at which the spins' branches part, from where time reversal joins them. In r²SCAN, split-off energies lie typically 5% under the measurements in Carrier and Wei (arXiv:cond-mat/0403409). One giant Rashba splitting matches Sakano's photoemission (arXiv:1205.3005). The gaps are too narrow. The DFT code gives the levels and spins. Our own scripts take their differences and slopes, and take the crystal field out of a split-off energy by Hopfield's model."}, "notes": ["The DFT code calculated the crystal again in r²SCAN with spin–orbit coupling, self-consistently and with no atom moved."], "values": {"band_gap_with_spin–orbit_coupling_in_r²SCAN_in_eV": 1.58, "split-off_energy_of_the_valence_edge_in_r²SCAN_in_eV": null, "spin_splitting_at_the_valence_edge_in_r²SCAN_in_meV": 0, "linear_coefficient_of_the_valence_edge's_spin_splitting_in_r²SCAN_in_eV_Å": 0.14, "share_of_Rashba's_pattern_in_the_valence_edge's_spins_in_r²SCAN_in_%": 19, "share_of_the_valence_edge's_spins_on_one_axis_in_r²SCAN_in_%": 89, "overall_share_of_the_valence_edge's_spins_on_one_axis_in_r²SCAN_in_%": 89, "split-off_energy_of_the_conduction_edge_in_r²SCAN_in_eV": null, "spin_splitting_at_the_conduction_edge_in_r²SCAN_in_meV": 0, "linear_coefficient_of_the_conduction_edge's_spin_splitting_in_r²SCAN_in_eV_Å": 0.02, "share_of_Rashba's_pattern_in_the_conduction_edge's_spins_in_r²SCAN_in_%": 0, "share_of_the_conduction_edge's_spins_on_one_axis_in_r²SCAN_in_%": null, "overall_share_of_the_conduction_edge's_spins_on_one_axis_in_r²SCAN_in_%": null, "valley_splitting_of_the_valence_edge_in_r²SCAN_in_meV": 0}, "structure": {"cell": {"a": 19.596, "b": 9.959, "c": 8.32}, "sites": [["K", "8b", 0.1203, 0.213, 0], ["Hg", "4a", 0, 0, 0.3497], ["Hg", "8b", 0.2448, 0.4648, 0.1837], ["Sn", "8b", 0.1315, 0.2188, 0.5017], ["S", "8b", 0.0275, 0.2308, 0.3432], ["S", "8b", 0.124, 0.0163, 0.6608], ["S", "8b", 0.1331, 0.4212, 0.6614], ["S", "8b", 0.2308, 0.2158, 0.343]], "relaxed_in": "r²SCAN+rVV10", "starting_structure": "a measured one from the Crystallography Open Database"}, "notes_on_the_results": {"notes": ["Band gap with the coupling: 1.58 eV, indirect, from the zone-boundary point k = (0, 1, 0) to Γ, against 1.59 eV without it. Here k is in the reciprocal axes of the conventional cell.", "Without the coupling, neither edge is a threefold level that lies clear of the other bands, so no split-off energy is given.", "Spins at the valence edge: the band's two branches lie within 1 meV of each other. Near the zone-boundary point k = (0, 1, 0) they part by 2αk, with a linear coefficient α of 0.14 eV Å along [0 1 0], under 0.05 along [1 0 0], and next to nothing at right angles to both. The spins mix Rashba's pattern with Dresselhaus's. Their component along any one axis makes up at most 89% of their squared length, with each direction of k weighted by its splitting squared. Rashba's pattern makes up 19% of the spins' squared length, with the same weights.", "Spins at the conduction edge: the band's two branches lie within 1 meV of each other. Near Γ they have no splitting that is linear in k, or one with a coefficient under 0.05 eV Å. The fit gives about 0.023, which is too small for this tool to resolve."]}, "run_times": {"this_calculation": ["r²SCAN single point (30 atoms, 16 k-points): 30 s on 4 vCPUs (AMD EPYC).", "r²SCAN single point (30 atoms, 50 k-points): 20 s on 16 vCPUs (AMD EPYC).", "r²SCAN single point with band energies, 2 runs (30 atoms, 16 k-points): 35 s (bands at 8 k-points) and 71 s (bands at 35 k-points) on 16 vCPUs.", "r²SCAN+SOC single point with band energies (30 atoms, 16 k-points, with a search for the band edges over many further k-points): 4.5 min on 16 vCPUs (Intel Xeon).", "Together these used 1.8 vCPU-hours."]}}